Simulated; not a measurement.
{"material": "amorphous SiO₂/largely crystalline HfO₂ with an oxide layer of 75% Ba and 25% Pb", "family": "dipole layers between amorphous silica and largely crystalline hafnia", "design": {"dopant": "Pb", "codopant": "Ba", "share": 75}, "added_cations_1e14_per_cm2": {"Ba": 5.44, "Pb": 1.81}, "method": "Learned potentials made this structure. NEP89 quenched the two films, and PET-MAD relaxed them, and then, with every mass set to 25 u, melted the middle of the stack at 5000 K, held it at 3200 K for 4.5 ps, cooled it to 1400 K in 9 ps and then to 100 K, and relaxed it. r²SCAN at 500 eV (PAW, Γ point, dipole correction) then relaxed it for up to 12 steps, towards 0.12 eV/Å. Atoms tagged 0 stayed where the potentials put them, and those tagged 2 moved as one body. The undoped stacks' and crystalline oxides' values were calculated beforehand in the DFT code, with the same PAW files. A threshold shift is the vacuum step of a blank, which is the same stack with a layer of HfO₂, less this stack's.", "check_against_measurements": "This method missed its check: for six elements, differences between mean shifts were 0.32 V off, where 0.25 was allowed and predicting no change gives 0.44. That supports a large change's direction, and not its size. The other quantities are unchecked. No measured shift was compared for Ba. No measured shift was compared for Pb.", "limits": "There is no silicon channel, gate metal or fixed charge, and the layer was put at the interface by hand. The potentials have no explicit long-range electrostatics. PET-MAD's energies favour large dipoles more than r²SCAN's do, so it probably exaggerates differences between layers. The slab's free faces can set its gap. The melt's height is fixed by an assumed volume for each oxide, which the added thickness mostly repeats.", "note": "This is one small glass. Its step scatters from glass to glass by 0.6 to 1.2 V, depending on the layer, so only the mean of many is a prediction. A state's shares are as the DFT code divides it among the atoms, and another division would give other shares.", "zero_of_the_shifts": "The blank only adds HfO₂ to HfO₂, which should shift nothing, yet its vacuum step lies 0.26 ± 0.05 V from that of the stack with no layer, for an unknown cause. So the zero of these shifts is unsure by about that much, and those from the blank were mostly more negative than the measured ones.", "threshold_shift_of_all_cells_V": {"mean": -1.368, "standard_error": 0.085, "cells": 128, "mean_from_the_stack_with_no_layer": -1.103}, "r2SCAN": {"vacuum_step_hafnia_less_silica_eV": 0.148, "slab_gap_eV": 2.958, "highest_filled_state_shares": {"Si": 0.01, "O": 0.69, "Hf": 0.03, "Ba": 0.02, "Pb": 0.25}, "lowest_empty_state_shares": {"Si": 0.01, "O": 0.38, "Hf": 0.04, "Ba": 0.06, "Pb": 0.51}, "threshold_shift_V": -1.981, "largest_force_left_eV_per_angstrom": 0.092, "dopants": {"Ba": {"effective_coordination_number": 5.75, "oxygen_bond_angstrom": 2.692, "share_of_its_oxygens_on_Si": 0.56, "share_of_its_oxygens_on_Hf": 0.44}, "Pb": {"effective_coordination_number": 3.31, "oxygen_bond_angstrom": 2.312, "share_of_its_oxygens_on_Si": 0.14, "share_of_its_oxygens_on_Hf": 0.86}}, "Si_O_Si_bridges": 44, "oxygens_on_one_Si": 8, "O_O_bonds": 0}, "structure_from_the_learned_potentials": {"cell_angstrom": [10.5, 10.5, 30.0], "elements": "Si O O O O Si O Si O O O O O O O O Si O O O O Si Si O Si Si Si Si O O O O O O O O O Si O O O Si Si O O O Si O Si Si Si Si O O Si O O O O O O O Si Si O O Si Si O Si O O Hf O O O Hf O O Hf O Hf Hf Hf O O O Hf Hf Hf O O O O O O O O O O O Hf O Hf Hf O O O Hf Hf O Hf O Hf O O O O O Hf Hf O O O O O Hf O O O O Hf Hf O Hf O O O O O O O Hf Hf O Ba O O Pb Ba Ba Ba O O Ba O Pb Ba O O", "tags": "1111100110011010000000000111011101111111110010011001101101101011000000012121111111212112121212121221222211211111112122222122211122122111222212221111111111111111", "positions_angstrom": [[1.695, 9.127, 11.42], [5.807, 4.202, 11.672], [6.643, 0.32, 12.038], [0.3, 8.276, 11.79], [4.294, 0.008, 10.831], [8.188, 0.898, 7.123], [1.486, 5.811, 5.474], [5.019, 0.516, 12.254], [9.322, 6.952, 13.66], [5.612, 6.841, 7.471], [10.018, 4.666, 8.734], [8.378, 3.527, 10.678], [1.055, 7.845, 14.334], [2.063, 1.444, 8.094], [8.548, 9.39, 10.796], [3.98, 1.221, 6.146], [5.26, 0.381, 6.716], [0.76, 6.857, 7.79], [5.217, 0.581, 8.317], [10.128, 4.132, 6.227], [8.543, 2.496, 7.45], [6.962, 6.324, 8.27], [1.515, 7.2, 6.384], [6.756, 0.891, 6.311], [4.861, 9.972, 9.425], [0.269, 7.252, 13.024], [9.814, 2.657, 10.911], [9.307, 1.18, 13.735], [9.312, 0.175, 6.149], [2.079, 9.763, 12.916], [7.791, 5.788, 11.996], [1.038, 5.83, 12.653], [3.102, 7.544, 6.597], [2.765, 8.057, 11.018], [4.463, 2.069, 12.236], [4.607, 10.359, 13.626], [6.202, 9.208, 9.923], [2.469, 8.793, 14.214], [1.449, 10.341, 10.342], [10.345, 1.747, 9.627], [6.668, 5.481, 9.654], [4.486, 3.658, 12.48], [1.259, 4.335, 6.188], [4.125, 8.691, 8.732], [1.592, 5.661, 10.059], [7.865, 5.227, 7.404], [2.407, 1.551, 6.464], [7.172, 8.239, 12.706], [7.748, 6.796, 13.3], [0.943, 5.465, 8.611], [9.067, 4.085, 7.483], [7.73, 9.169, 9.419], [8.086, 1.937, 14.437], [0.387, 9.993, 8.014], [7.801, 9.682, 12.229], [0.102, 1.085, 14.675], [1.448, 0.438, 5.768], [9.585, 1.755, 12.211], [3.128, 4.402, 11.804], [7.754, 7.709, 8.702], [0.569, 3.623, 11.324], [8.077, 10.421, 8.468], [7.225, 4.664, 10.985], [1.589, 4.854, 11.454], [0.643, 8.482, 5.831], [5.111, 9.277, 6.392], [0.287, 9.986, 6.39], [4.492, 8.036, 7.275], [2.027, 2.975, 5.73], [0.948, 0.635, 9.015], [1.867, 4.512, 7.691], [2.518, 9.617, 15.593], [8.606, 9.721, 22.987], [8.977, 4.547, 18.862], [4.725, 9.714, 24.473], [6.183, 6.239, 20.779], [10.243, 0.934, 20.332], [6.428, 0.973, 18.841], [1.145, 0.726, 18.746], [2.563, 6.331, 18.59], [3.647, 6.274, 20.697], [5.025, 7.958, 20.387], [0.771, 0.96, 24.084], [2.382, 9.71, 19.343], [7.491, 0.972, 22.704], [8.91, 6.234, 20.899], [6.148, 9.684, 20.544], [6.022, 0.967, 24.098], [7.574, 6.256, 19.354], [3.363, 6.206, 22.993], [3.652, 9.725, 20.921], [1.916, 9.708, 24.512], [7.514, 2.861, 17.104], [4.725, 6.209, 24.475], [0.914, 6.102, 20.21], [1.918, 6.205, 24.512], [8.833, 10.109, 13.391], [7.17, 6.221, 24.526], [1.92, 2.706, 24.511], [3.741, 8.215, 18.811], [4.775, 4.465, 22.51], [0.773, 7.958, 24.088], [4.771, 0.962, 22.512], [0.772, 4.458, 24.087], [2.476, 2.496, 18.834], [8.938, 7.92, 18.88], [4.728, 2.717, 24.467], [3.609, 2.639, 20.819], [7.588, 2.698, 19.082], [10.357, 7.923, 20.308], [1.964, 2.832, 16.942], [5.057, 0.988, 20.391], [6.111, 2.789, 20.533], [10.23, 4.516, 20.451], [10.018, 0.972, 22.5], [8.943, 0.986, 18.837], [10.022, 7.966, 22.505], [4.775, 7.957, 22.515], [9.975, 9.721, 24.458], [6.022, 4.468, 24.1], [8.608, 6.221, 22.993], [3.409, 4.366, 18.917], [7.493, 7.969, 22.707], [7.171, 2.719, 24.52], [7.168, 9.719, 24.517], [8.899, 9.753, 20.769], [4.888, 4.493, 20.355], [6.352, 4.667, 18.804], [2.244, 0.958, 22.696], [9.977, 6.216, 24.466], [8.915, 2.704, 20.842], [8.606, 2.722, 22.989], [3.361, 9.708, 22.994], [3.711, 0.851, 18.826], [7.609, 9.724, 19.035], [0.919, 9.674, 20.751], [10.02, 4.469, 22.504], [2.249, 7.956, 22.703], [7.493, 4.474, 22.709], [2.245, 4.457, 22.698], [0.852, 2.91, 19.985], [9.979, 2.717, 24.46], [6.024, 7.965, 24.102], [3.361, 2.709, 22.989], [3.614, 7.668, 14.09], [2.625, 1.498, 14.617], [7.668, 9.79, 16.97], [1.208, 8.168, 18.672], [10.367, 3.827, 16.874], [10.307, 9.564, 16.499], [2.44, 5.519, 15.148], [5.034, 8.477, 16.324], [1.137, 5.572, 17.39], [6.415, 7.845, 18.756], [5.916, 4.633, 16.122], [3.83, 6.294, 16.998], [6.733, 1.122, 15.984], [4.764, 7.187, 11.826], [4.379, 3.982, 14.038], [6.812, 6.363, 14.49]]}, "structure_after_r2SCAN": {"cell_angstrom": [10.5, 10.5, 30.0], "elements": "Si O O O O Si O Si O O O O O O O O Si O O O O Si Si O Si Si Si Si O O O O O O O O O Si O O O Si Si O O O Si O Si Si Si Si O O Si O O O O O O O Si Si O O Si Si O Si O O Hf O O O Hf O O Hf O Hf Hf Hf O O O Hf Hf Hf O O O O O O O O O O O Hf O Hf Hf O O O Hf Hf O Hf O Hf O O O O O Hf Hf O O O O O Hf O O O O Hf Hf O Hf O O O O O O O Hf Hf O Ba O O Pb Ba Ba Ba O O Ba O Pb Ba O O", "tags": "1111100110011010000000000111011101111111110010011001101101101011000000012121111111212112121212121221222211211111112122222122211122122111222212221111111111111111", "positions_angstrom": [[1.722, 9.119, 11.349], [5.806, 4.145, 11.556], [6.68, 0.333, 11.96], [0.328, 8.274, 11.716], [4.301, -0.024, 10.833], [8.188, 0.898, 7.123], [1.486, 5.811, 5.474], [5.064, 0.499, 12.229], [9.367, 6.984, 13.578], [5.612, 6.841, 7.471], [10.018, 4.666, 8.734], [8.398, 3.524, 10.641], [1.153, 7.836, 14.222], [2.063, 1.444, 8.094], [8.577, 9.39, 10.77], [3.98, 1.221, 6.146], [5.26, 0.381, 6.716], [0.76, 6.857, 7.79], [5.217, 0.581, 8.317], [10.128, 4.132, 6.227], [8.543, 2.496, 7.45], [6.962, 6.324, 8.27], [1.515, 7.2, 6.384], [6.756, 0.891, 6.311], [4.861, 9.972, 9.425], [0.32, 7.251, 12.948], [9.829, 2.642, 10.836], [9.376, 1.2, 13.608], [9.312, 0.175, 6.149], [2.15, 9.761, 12.811], [7.758, 5.756, 12.015], [1.045, 5.806, 12.597], [3.102, 7.544, 6.597], [2.756, 8.043, 10.884], [4.472, 2.031, 12.187], [4.71, 10.332, 13.607], [6.208, 9.203, 9.896], [2.58, 8.78, 14.078], [1.465, 10.371, 10.326], [10.35, 1.775, 9.525], [6.689, 5.496, 9.651], [4.51, 3.619, 12.402], [1.259, 4.335, 6.188], [4.125, 8.691, 8.732], [1.616, 5.647, 10.039], [7.865, 5.227, 7.404], [2.407, 1.551, 6.464], [7.183, 8.244, 12.63], [7.782, 6.83, 13.264], [0.943, 5.465, 8.611], [9.067, 4.085, 7.483], [7.742, 9.167, 9.414], [8.174, 2.084, 14.162], [0.387, 9.993, 8.014], [7.828, 9.696, 12.199], [0.178, 1.124, 14.526], [1.448, 0.438, 5.768], [9.649, 1.616, 12.033], [3.131, 4.35, 11.756], [7.754, 7.709, 8.702], [0.572, 3.602, 11.285], [8.077, 10.421, 8.468], [7.241, 4.644, 10.967], [1.602, 4.821, 11.42], [0.643, 8.482, 5.831], [5.111, 9.277, 6.392], [0.287, 9.986, 6.39], [4.492, 8.036, 7.275], [2.027, 2.975, 5.73], [0.948, 0.635, 9.015], [1.867, 4.512, 7.691], [2.64, 9.591, 15.458], [8.924, 10.044, 22.605], [9.292, 4.849, 18.485], [5.044, 10.037, 24.091], [6.485, 6.558, 20.412], [10.567, 1.266, 19.958], [6.72, 1.302, 18.496], [1.447, 1.07, 18.382], [2.83, 6.647, 18.3], [3.95, 6.579, 20.306], [5.318, 8.276, 20.008], [1.09, 1.283, 23.702], [2.677, 10.032, 18.936], [7.809, 1.295, 22.322], [9.214, 6.552, 20.507], [6.445, 9.999, 20.182], [6.341, 1.29, 23.715], [7.868, 6.572, 18.993], [3.682, 6.528, 22.611], [3.948, 10.06, 20.52], [2.235, 10.03, 24.129], [7.86, 3.153, 16.796], [5.044, 6.532, 24.093], [1.238, 6.456, 19.95], [2.236, 6.528, 24.13], [8.84, 10.116, 13.376], [7.489, 6.544, 24.143], [2.239, 3.029, 24.129], [4.034, 8.524, 18.44], [5.094, 4.788, 22.128], [1.092, 8.281, 23.706], [5.09, 1.285, 22.13], [1.091, 4.781, 23.705], [2.764, 2.828, 18.464], [9.242, 8.244, 18.492], [5.047, 3.04, 24.084], [3.906, 2.949, 20.438], [7.899, 3.004, 18.79], [10.655, 8.262, 19.957], [2.26, 3.159, 16.577], [5.328, 1.302, 20.015], [6.414, 3.086, 20.216], [10.571, 4.862, 20.08], [10.337, 1.295, 22.118], [9.231, 1.288, 18.506], [10.341, 8.289, 22.122], [5.094, 8.28, 22.133], [10.294, 10.044, 24.076], [6.341, 4.79, 23.717], [8.927, 6.544, 22.611], [3.788, 4.651, 18.524], [7.812, 8.292, 22.325], [7.49, 3.042, 24.137], [7.487, 10.042, 24.134], [9.216, 10.046, 20.4], [5.207, 4.791, 20.005], [6.691, 4.939, 18.5], [2.563, 1.28, 22.314], [10.295, 6.538, 24.084], [9.234, 3.043, 20.469], [8.925, 3.045, 22.606], [3.68, 10.031, 22.612], [4.009, 1.187, 18.414], [7.892, 10.038, 18.71], [1.233, 10.006, 20.364], [10.339, 4.792, 22.122], [2.568, 8.279, 22.321], [7.812, 4.797, 22.327], [2.564, 4.78, 22.316], [1.16, 3.239, 19.64], [10.297, 3.04, 24.078], [6.343, 8.288, 23.72], [3.68, 3.032, 22.607], [3.707, 7.669, 13.834], [2.702, 1.502, 14.579], [7.881, 10.078, 16.645], [1.494, 8.459, 18.327], [10.45, 4.103, 16.578], [10.421, 9.48, 16.213], [2.58, 5.512, 15.001], [5.33, 8.622, 15.924], [1.336, 5.777, 17.246], [6.711, 8.149, 18.402], [5.911, 4.714, 16.035], [3.997, 6.565, 16.668], [6.893, 1.395, 15.817], [4.794, 7.166, 11.613], [4.475, 3.977, 13.941], [6.904, 6.482, 14.52]]}, "run_times": ["melt and quench of 2 cells with the learned potential PET-MAD, 64 runs (160 atoms): 2,989 to 5,808 s each on 4 vCPUs (AMD EPYC, Intel Xeon).", "r²SCAN relaxation, 128 runs (160 atoms): 133 to 1,210 s each on 16 vCPUs (AMD EPYC, Intel Xeon).", "HSE06 single point, 4 runs (160 atoms): 426 to 1,100 s each on 16 vCPUs (AMD EPYC, Intel Xeon)."]}